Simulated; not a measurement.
{"formula": "BaSrAgZn", "space_group": "F-43m", "property": "relaxed structure and formation energy", "method": {"name": "r²SCAN", "program": "dft", "known_error": "On alloys and other crystals with few anions or none in our tests, it missed measured formation enthalpies by 0.05 eV per atom and volumes by 1.5% on average. Its competing phases and elements may have used any of our builds. Put on one zero, their energies agreed within 0.13 meV per atom in nine of ten, but about one magnetic run in fifty ended in another state."}, "notes": ["A learned potential took the relaxation's first steps, and DFT finished it. No distortion of lower symmetry was looked for, except any that an order of spins or orbitals brings, so the crystal may be unstable against one.", "The hull is built from a list of measured and predicted phases of these elements, in the same method. Most of those were relaxed by a learned potential and then loosely by DFT, which in a few left the potential's cell as it was.", "In our tests the cohesive energies of 22 transition metals missed by 0.4 eV per atom on average, and a compound carries its elements' errors in proportion.", "The states at the Fermi level are averaged over about 0.1 eV.", "The formation energy is relative to bcc Ba, fcc Sr (ferromagnetic in r²SCAN, unlike the real metal; the moments lower that metal by about 8 meV per Sr atom), fcc Ag and hcp Zn.", "Our list of phases has no other structure of this formula, so none was compared."], "structure": {"cell": {"a": 7.988}, "sites": [["Ba", "4a", 0, 0, 0], ["Sr", "4b", 0.5, 0.5, 0.5], ["Ag", "4c", 0.25, 0.25, 0.25], ["Zn", "4d", 0.75, 0.75, 0.75]], "relaxed_in": "r²SCAN", "before_relaxation": {"source": "a calculated one from the Alexandria database", "space_group": "F-43m", "cell": {"a": 8.043}, "sites": [["Ba", "4a", 0, 0, 0], ["Sr", "4b", 0.5, 0.5, 0.5], ["Ag", "4c", 0.25, 0.25, 0.25], ["Zn", "4d", 0.75, 0.75, 0.75]]}}, "values": {"formation_energy_eV_per_atom": -0.173, "energy_above_hull_meV_per_atom": 67, "cohesive_energy_eV_per_atom": 2.22, "band_gap_eV": 0.0, "states_at_fermi_level_per_eV_per_atom": 0.9, "unenhanced_sommerfeld_coefficient_mJ_per_K2_per_mol_of_atoms": 2.11, "density_g_per_cm3": 5.19, "volume_Å3_per_atom": 31.86, "magnetic_order": "none", "dimensions_of_bonding": 3, "is_polar": false, "nearest_neighbours_Å": {"Ba–Zn": 3.46, "Sr–Ag": 3.46}, "neighbours": {"Ba": "4 Zn at 3.46 Å, 4 Ag at 3.46 Å and 6 Sr at 3.99 Å", "Sr": "4 Ag at 3.46 Å, 4 Zn at 3.46 Å and 6 Ba at 3.99 Å", "Ag": "4 Sr at 3.46 Å and 4 Ba at 3.46 Å", "Zn": "4 Ba at 3.46 Å and 4 Sr at 3.46 Å"}, "shortest_distances_of_other_pairs_Å": {"Ag–Zn": 3.99}, "lowest_mixture_of_other_formulas": [{"formula": "SrAg", "space_group": "Pnma", "share_of_atoms": 0.5, "formation_energy_eV_per_atom": -0.289, "structure_is_from": "the Materials Project"}, {"formula": "Ba2Zn3", "space_group": "Immm", "share_of_atoms": 0.312, "formation_energy_eV_per_atom": -0.215, "structure_is_from": "Alexandria"}, {"formula": "Ba2Zn", "space_group": "I4/mmm", "share_of_atoms": 0.188, "formation_energy_eV_per_atom": -0.149, "structure_is_from": "the Materials Project"}], "energy_above_that_mixture_meV_per_atom": 67}, "notes_on_the_results": {"notes": ["No lower state came from starting with parallel or opposed spins."]}, "run_times": {"relaxation_and_ground_state": ["The learned potential PET-MAD, first guess at the structure, which DFT may not use (4 atoms): 12 s on 4 vCPUs (Intel Xeon).", "r²SCAN single point, 9 runs: from 5 s (4 atoms, 7×7×7 k-mesh, light settings) to 41 s (8 atoms, 256 k-points, spin-polarised, light settings) on 4 vCPUs, summing to 2.2 min.", "r²SCAN relaxation, 2 runs (4 atoms, 4 steps): 9 s (7×7×7 k-mesh) and 17 s (12×12×12 k-mesh) on 4 vCPUs.", "r²SCAN single point with band energies (4 atoms, 7×7×7 k-mesh, bands at 72 k-points): 16 s on 4 vCPUs (AMD EPYC).", "Together these used 13 vCPU-minutes."]}}